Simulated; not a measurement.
{"formula": "MnIrSb6", "space_group": "C2/m", "property": "altermagnetism and spin splitting", "method": {"name": "r²SCAN+rVV10", "program": "The DFT code and BoltzTraP2 26.3.1", "known_error": "Its classing of a given order agreed with a second analysis for all 137 antiferromagnets in our tests, and r²SCAN overstated the largest splitting by 40% in the one metal that we set against photoemission (Yang et al., arXiv:2405.12575)."}, "notes": ["The remaining notes are on the crystal's structure and ground state.", "r²SCAN+rVV10 can give a metal moments that are too large, or that the real one lacks, and can choose the wrong order."], "values": {"is_altermagnet": true, "largest_spin_moment_within_a_sphere_μB": 3.27, "wave_type": "d", "mean_splitting_in_the_top_1_eV_of_filled_states_eV": 0.086, "mean_splitting_in_the_bottom_1_eV_of_empty_states_eV": 0.12, "largest_splitting_in_those_filled_states_eV": 0.525, "largest_spin_polarisation_of_a_current_percent": 13, "is_clearly_below_other_sorts_of_order": null, "best_other_order_less_best_altermagnet_meV_per_magnetic_atom": 59}, "structure": {"cell": {"a": 13.185, "b": 9.346, "c": 9.382, "beta": 134.73}, "sites": [["Mn", "4e", 0.25, 0.25, 0], ["Ir", "4f", 0.25, 0.25, 0.5], ["Sb", "4i", 0.154, 0, 0.8076], ["Sb", "4i", 0.1639, 0, 0.512], ["Sb", "8j", -0.001, 0.3464, 0.6583], ["Sb", "8j", 0.1535, 0.1597, 0.1563]], "relaxed_in": "r²SCAN+rVV10", "starting_structure": "a calculated one from the Alexandria database"}, "ground_state": {"method": "r²SCAN+rVV10", "program": "dft", "energy_above_hull_meV_per_atom": 50, "magnetic_order": "antiferromagnetic"}, "notes_on_the_results": {"notes": ["In the calculated order, spins are opposed in all of the Mn–Mn pairs at 4.67 Å and in all at 6.59 Å. The real crystal's pattern can be another.", "It is an altermagnet, of d-wave type. No translation or inversion takes one spin's atoms to the other's, but a twofold rotation does. So the two spins' bands are split, with a sign that changes across two surfaces through Γ. Of the orders that were searched, the best that isn't an altermagnet lies 59 meV per Mn higher. That compares the best order of each sort on the structure and k-points of the search's rougher runs, and so leaves out what each gains by relaxing. An order that alternates from cell to cell is no altermagnet. For each of the 5 distinct ways to double the cell, the one that is most like this order was also run, with no atom moved from this order's own relaxed structure. The lowest of those, which alternates across the (001) planes, lies 66 meV per Mn higher. The energy that is given for the best other order counts the lowest of the doubled cells too.", "The splittings leave out spin–orbit coupling, and are between each band and the same band of the other spin at its k-point. A mean splitting is over a mesh of 251 k-points that is skewed to keep off the planes where symmetry allows no splitting. The largest splitting found in the top 1 eV of the filled states is 0.53 eV, between −0.34 and +0.19 eV from the Fermi level, at a point near k = (0.56, 0.29, −0.33). Bands are paired in order of energy, which understates a splitting where they cross. By BoltzTraP2, at 300 K and with one relaxation time for both spins, a current is polarised by up to 13%, one way roughly along [1 3 −1] and the other way roughly along [1 −3 −1]. Here k is in the reciprocal axes of the conventional cell."]}, "run_times": {"this_property": ["r²SCAN+rVV10 single point with band energies (16 atoms, 6×6×6 k-mesh, bands at 125 k-points, spin-polarised): 2.8 min on 16 vCPUs (Intel Xeon).", "BoltzTraP2, band interpolation and Boltzmann transport for one spin (16 atoms, 5 bands, 251 irreducible k-points): 2 s on 16 vCPUs (AMD EPYC).", "r²SCAN+rVV10 single point, 6 runs (spin-polarised): from 58 s to 4.6 min (both of those: 32 atoms, 64 k-points) on 16 vCPUs, summing to 9.9 min.", "Together these used 3.4 vCPU-hours."]}}